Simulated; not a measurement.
{"formula": "TmCr4Al8", "space_group": "I4/mmm", "property": "surface energy and work function", "of": {"face": "(1 0 1)", "terminations": ["TmCr2Al2, with Al at 1.23 Å beneath it as cut", "Al, with Al at 0.33 Å and Cr2Al2 at 1.01 Å beneath it as cut"]}, "method": {"name": "r²SCAN on a slab", "program": "our DFT code", "known_error": "In our r²SCAN tests on four faces of Fe and Ni, work functions were 0.25 to 1.0 eV too low, and Fe's mean surface energy matched measurement; other magnets' are untested."}, "notes": ["The slab was started in the crystal's magnetic order, and no other was tried at the face.", "The surface stress is rough: in our test on one face of a metal, it went from 0.8 to 1.9 N/m with the mesh and the thickness.", "The moments are sizes, for each element's outermost atoms, however deep those lie. Each is within a sphere whose radius is about 0.4 of its atom's shortest bond, so a change in that bond at the face changes the value by that alone.", "The cut breaks 21.5 Al–Al (2.82 to 3.23 Å), 17.2 Cr–Al (2.60 to 2.74 Å), 10.8 Tm–Al (3.12 to 3.28 Å), 4.3 Cr–Cr (2.59 Å) and 4.3 Tm–Cr (3.43 Å) bonds per nm², for the two new faces together.", "The slab's two sides differ, so its energy and stress are their means, and any pair of numbers is in the order of the terminations.", "The slab is bare and stoichiometric. A learned potential (PET-OMat) chose its cut and starting positions, from which r²SCAN relaxed it, with its middle held. A reconstruction may have been missed, and no other thickness was tried.", "The remaining notes are on the crystal's structure and ground state.", "Tm is calculated as trivalent, with its 4f electrons held in the core, so their moment and levels are left out. Its PAW file is pslibrary's, regenerated with an added f projector that was set by agreement with VASP.", "r²SCAN puts the magnetic metals Cr, Fe and Co too low in energy beside many of their compounds, so one that has been made can seem unstable, most of all where that element is among its competing phases.", "r²SCAN can give a metal moments that are too large, or that the real one lacks, and can choose the wrong order."], "values": {"mean_surface_energy_J_per_m2": 1.66, "work_function_eV": [3.95, 4.37], "mean_tensile_surface_stress_averaged_over_directions_N_per_m": 0.2, "outer_atoms_move_out_from_slab_middle_A": [{"Al": -0.07, "Tm": -0.19, "Cr": 0.06}, {"Al": -0.17}], "moment_within_spheres_of_topmost_atoms_μB": [{"Cr": 3.56}, {"Cr": 3.1}], "their_moment_within_spheres_in_the_crystal_μB": [{"Cr": 2.86}, {"Cr": 2.86}]}, "structure": {"cell": {"a": 8.976, "c": 5.179}, "sites": [["Tm", "2a", 0, 0, 0], ["Cr", "8f", 0.25, 0.25, 0.25], ["Al", "8i", 0.3479, 0, 0], ["Al", "8j", 0.2754, 0.5, 0]], "relaxed_in": "r²SCAN", "starting_structure": "a calculated one from the Materials Project", "slab": {"atoms": 78, "thickness_A": 13.5, "surface_cell": {"a": 8.98, "b": 10.36, "gamma": 90.0}}}, "ground_state": {"method": "r²SCAN", "program": "our DFT code", "energy_above_hull_meV_per_atom": 2, "magnetic_order_without_4f_moments": "antiferromagnetic"}, "notes_on_the_results": {"notes": ["Another cut of this face gives 1.65 J/m², as the mean of its two sides."]}, "run_times": {"this_property": ["The learned potential PET-OMat, first guess at the structure, which DFT may not use (26 atoms): 11 s on 4 vCPUs (Intel Xeon).", "The learned potential PET-OMat, screening and relaxations of candidate slabs, 4 runs: from 40 s (at most 96 atoms, 1 face) to 2.5 min (at most 200 atoms, 6 faces) on 16 vCPUs (AMD EPYC), summing to 6.6 min.", "Our DFT code, r²SCAN relaxation in a fixed cell, 5 runs (spin-polarised, cell with vacuum): from 83 s (52 atoms, 21 k-points, 7 steps) to 6.4 min (78 atoms, 20 k-points, 6 steps) on 16 vCPUs (AMD EPYC), summing to 16 min.", "Our DFT code, r²SCAN single point, 8 runs (spin-polarised): from 1.7 min (52 atoms, 55 k-points, cell with vacuum) to 8.2 min (78 atoms, 42 k-points, cell with vacuum) on 16 vCPUs, summing to 30 min.", "Together these used 14 vCPU-hours.", "These runs were for 5 cuts of its faces together."]}}